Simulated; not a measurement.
{"formula": "Ba2NiPtO6", "space_group": "P-3m1", "property": "phonon spectrum", "method": {"name": "harmonic phonons by finite displacements in r²SCAN+U", "program": "Our DFT code for the forces and phonopy 4.13 for the interpolation, with our own scripts for the force constants and sums", "known_error": "In our tests of r²SCAN, 11 of 136 crystals with a measured structure had an imaginary mode, and in 7 crystals whose lowest mode was at 20i to 73i cm⁻¹, VASP's lay within 9 cm⁻¹ of it."}, "notes": ["The force constants are from frozen waves at 4 distinct wavevectors, on a superlattice that is at least 10 Å across.", "The LO–TO splitting is from Born charges and ε∞ found by perturbation theory in our DFT code with r²SCAN+U.", "The zone's boundary is listed only where a wave doubles the cell.", "The dispersion's lines are in the reciprocal axes of the conventional cell, and run from Γ up to the wave that doubles the primitive cell. A point with * is interpolated, which is least sure for the lowest branches, and can make a real mode imaginary. At ζ = 0 the longitudinal modes have their shift for that direction. A mode with * that lies below the lowest calculated one may be the interpolation's own error.", "A negative frequency is an imaginary one.", "The values leave out spin–orbit coupling.", "The remaining notes are on the crystal's structure and ground state.", "In a compound of low-spin Fe, Co or Ni without moments, the gap in r²SCAN+U can be too wide as well as too narrow.", "With spin–orbit coupling a gap in r²SCAN+U is usually too narrow, so it needn't be nearer the real one than the gap without."], "caution": "Some of these results are doubtful; see the notes after them.", "structure": {"cell": {"a": 5.672, "c": 5.134}, "sites": [["Ba", "2d", "1/3", "2/3", 0.2148], ["Ni", "1a", 0, 0, 0], ["Pt", "1b", 0, 0, 0.5], ["O", "6i", 0.1495, 0.8505, 0.7703]], "relaxed_in": "r²SCAN+U (U = 2.4 eV on Ni)", "starting_structure": "a calculated one from the Alexandria database"}, "values": {"has_imaginary_modes": true, "most_imaginary_frequency_cm-1": -30, "most_imaginary_at": "M", "highest_frequency_cm-1": 635, "optical_frequencies_at_gamma_cm-1": [30, 68, 112, 112, 114, 114, 160, 222, 222, 326, 326, 331, 396, 420, 420, 438, 438, 440, 440, 497, 502, 553, 553, 571, 571, 614, 635], "frequencies_at_zone_boundary_cm-1": {"M": [-30, 44, 51, 69, 81, 96, 115, 124, 149, 193, 227, 242, 330, 346, 367, 390, 420, 437, 438, 440, 445, 450, 493, 496, 552, 570, 571, 583, 629, 630], "L": [44, 49, 70, 93, 100, 107, 108, 118, 158, 181, 212, 279, 282, 286, 386, 388, 415, 419, 437, 448, 490, 504, 528, 528, 550, 568, 572, 578, 591, 603], "A": [58, 62, 62, 65, 66, 66, 116, 116, 155, 155, 214, 259, 262, 304, 382, 382, 390, 390, 438, 438, 494, 494, 530, 530, 542, 572, 572, 595, 616, 617]}, "dispersion_cm-1": {"(ζ, 0, 0)": {"ζ = 0": [0, 0, 0, 30, 68, 112, 112, 114, 157, 160, 222, 245, 326, 326, 331, 396, 420, 424, 438, 438, 440, 440, 497, 502, 553, 553, 571, 614, 628, 635], "ζ = 1/4*": [-18, 33, 44, 60, 78, 94, 105, 123, 155, 178, 224, 243, 327, 340, 347, 393, 420, 432, 438, 440, 442, 444, 496, 499, 552, 559, 571, 602, 626, 635], "ζ = 1/2": [-30, 44, 51, 69, 81, 96, 115, 124, 149, 193, 227, 242, 330, 346, 367, 390, 420, 437, 438, 440, 445, 450, 493, 496, 552, 570, 571, 583, 629, 630]}, "(ζ, ζ, 0)": {"ζ = 0": [0, 0, 0, 30, 68, 112, 112, 114, 157, 160, 222, 245, 326, 326, 331, 396, 420, 424, 438, 438, 440, 440, 497, 502, 553, 553, 571, 614, 628, 635], "ζ = 1/3*": [-32, 47, 47, 72, 96, 96, 119, 119, 146, 197, 235, 235, 349, 350, 350, 389, 431, 431, 438, 438, 448, 448, 493, 496, 553, 553, 581, 608, 608, 628], "ζ = 1/2": [-30, 44, 51, 69, 81, 96, 115, 124, 149, 193, 227, 242, 330, 346, 367, 390, 420, 437, 438, 440, 445, 450, 493, 496, 552, 570, 571, 583, 629, 630]}, "(0, 0, ζ)": {"ζ = 0": [0, 0, 0, 68, 78, 112, 112, 114, 114, 160, 222, 222, 326, 326, 331, 417, 420, 420, 438, 438, 440, 440, 497, 553, 553, 571, 571, 595, 615, 635], "ζ = 5/24*": [-18, -18, 50, 67, 105, 105, 114, 114, 120, 185, 196, 196, 317, 345, 345, 380, 411, 411, 434, 434, 465, 465, 518, 546, 546, 572, 572, 595, 614, 630], "ζ = 1/4*": [-16, -16, 53, 67, 102, 102, 114, 114, 137, 187, 187, 195, 312, 352, 352, 368, 408, 408, 435, 435, 471, 471, 523, 543, 543, 572, 572, 595, 614, 628], "ζ = 1/2": [58, 62, 62, 65, 66, 66, 116, 116, 155, 155, 214, 259, 262, 304, 382, 382, 390, 390, 438, 438, 494, 494, 530, 530, 542, 572, 572, 595, 616, 617]}}, "density_of_states": {"bin_width_cm-1": 40, "percent_of_modes": [2, 10, 12, 5, 5, 5, 1, 2, 5, 6, 11, 6, 6, 9, 8, 7], "percent_imaginary": 0.4}, "mean_frequency_cm-1": null, "zero_point_energy_meV_per_atom": null, "vibrational_entropy_J_per_K_mol_atoms": null, "isochoric_heat_capacity_J_per_K_mol_atoms": null}, "ground_state": {"method": "r²SCAN+U", "program": "our DFT code", "energy_above_hull_meV_per_atom": 14, "magnetic_order": "none"}, "notes_on_the_results": {"notes": ["There are imaginary modes at 1 of the 4 wavevectors that were calculated. The lowest calculated mode is 30i cm⁻¹ at M. It has 54% of its kinetic energy on Pt, 29% on O and 17% on Ni, and moves the atoms mostly along c. So the crystal would distort at 0 K, unless zero-point motion prevents it. Heat can make such a structure stable, which harmonic phonons can't show.", "The optical frequencies at Γ are without the shift of the longitudinal modes, which takes none above the highest.", "The sums over the modes don't count as values, since they need every mode to be real. With every imaginary mode, which is 0.4% of all, taken as a real one of the same size, the sums over the zone give a mean frequency of 334 cm⁻¹, a zero-point energy of 62.1 meV per atom, and at 298 K an entropy of 23.1 and a heat capacity of 19.4 J/(K·mol of atoms)."]}, "run_times": {"this_property": ["Our DFT code, r²SCAN+U single point, 11 runs (10 atoms, 6×6×6 k-mesh): 12 to 33 s each on 4 vCPUs (AMD EPYC), summing to 5.2 min.", "Our DFT code, r²SCAN+U single point, 24 runs (20 atoms, 108 k-points): 17 to 24 s each on 16 vCPUs, summing to 8.0 min.", "Our DFT code, r²SCAN+U DFPT permittivity and Born charges with their ground state (10 atoms, 180 k-points, further k-points of its own for the field's response): 24 s on 16 vCPUs (AMD EPYC).", "phonopy, phonon spectrum and thermal properties from given force constants (10 atoms): 3 s on 4 vCPUs (AMD EPYC).", "phonopy, phonon density of states from given force constants (10 atoms): 2 s on 4 vCPUs (AMD EPYC).", "phonopy, phonon dispersion from given force constants (10 atoms): 1 s on 4 vCPUs (AMD EPYC).", "Together these used 2.6 vCPU-hours."]}}